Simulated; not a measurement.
{"formula": "SrScPO", "space_group": "Pmc2_1", "property": "relaxed structure and formation energy", "method": {"name": "r²SCAN", "program": "dft", "known_error": "On compounds other than oxides and halides in our tests, it missed measured formation enthalpies by 0.06 eV per atom and volumes by 1.6% on average. Its competing phases and elements may have used any of our builds. Put on one zero, their energies agreed within 0.13 meV per atom in nine of ten, but about one magnetic run in fifty ended in another state."}, "notes": ["A learned potential took the relaxation's first steps, and DFT finished it. No distortion of lower symmetry was looked for, except any that an order of spins or orbitals brings, so the crystal may be unstable against one.", "The hull is built from a list of measured and predicted phases of these elements, in the same method. Most of those were relaxed by a learned potential and then loosely by DFT, which in a few left the potential's cell as it was.", "In our tests the cohesive energies of 22 transition metals missed by 0.4 eV per atom on average, and a compound carries its elements' errors in proportion.", "Our list of phases has no other structure of this formula, so none was compared.", "The gap in r²SCAN is typically 20 to 30% too narrow, by our tests."], "caution": "Some of these results are doubtful; see the notes after them.", "structure": {"cell": {"a": 4.506, "b": 6.892, "c": 6.12}, "sites": [["Sr", "2a", 0, 0.2145, 0], ["Sc", "2b", 0.5, 0.3797, 0.4102], ["P", "2a", 0, 0.231, 0.5066], ["O", "2b", 0.5, 0.3726, 0.0792]], "relaxed_in": "r²SCAN", "before_relaxation": {"source": "a calculated one from the Open Quantum Materials Database", "space_group": "Pmc2_1", "cell": {"a": 4.361, "b": 7.072, "c": 6.134}, "sites": [["Sr", "2a", 0, 0.2066, 0], ["Sc", "2b", 0.5, 0.3818, 0.4125], ["P", "2a", 0, 0.2216, 0.5093], ["O", "2b", 0.5, 0.3736, 0.0802]]}}, "values": {"formation_energy_eV_per_atom": -2.325, "energy_above_hull_meV_per_atom": 105, "cohesive_energy_eV_per_atom": 5.34, "band_gap_eV": 1.7, "gap_is_direct": false, "least_direct_gap_eV": 1.78, "density_g_per_cm3": 3.14, "volume_Å3_per_atom": 23.76, "magnetic_order": "none", "dimensions_of_bonding": 3, "is_polar": true, "nearest_neighbours_Å": {"Sc–O": 2.0, "Sc–P": 2.54, "Sr–O": 2.55}, "neighbours": {"Sr": "2 O at 2.55 Å (124° apart) and 3 P (1 at 3.02, 1 at 3.07 and 1 at 3.10 Å) [SrO₂P₃ trigonal bipyramid; 1 more P at 3.82 Å]", "Sc": "2 O at 2.00 and 2.03 Å (123° apart) and 2 P at 2.54 Å [ScO₂P₂ tetrahedron, angles 103 to 125°]", "P": "2 Sc at 2.54 Å (125° apart) and 3 Sr (1 at 3.02, 1 at 3.07 and 1 at 3.10 Å)", "O": "2 Sc at 2.00 and 2.03 Å (120° apart) and 2 Sr at 2.55 Å"}, "shortest_distances_of_other_pairs_Å": {"Sc–Sc": 3.48, "Sr–Sc": 3.56}, "lowest_mixture_of_other_formulas": [{"formula": "Sr3ScP3", "space_group": "Pnma", "share_of_atoms": 0.583, "formation_energy_eV_per_atom": -1.411, "structure_is_by_analogy": true}, {"formula": "Sc2O3", "space_group": "Ia-3", "share_of_atoms": 0.417, "formation_energy_eV_per_atom": -3.857, "structure_is_from": "the Materials Project"}], "energy_above_that_mixture_meV_per_atom": 105}, "notes_on_the_results": {"notes": ["In a separate calculation of its elastic constants at 0 K, a strain lowered the structure's energy, so it came out mechanically unstable. These values are for it undistorted.", "Through its 3 P and 2 O, Sr shares edges with 2 Sr and 2 Sc, and corners with 4 Sr (Sr–O/P–Sr 124 to 176°) and 6 Sc. Through its 2 P and 2 O, Sc shares edges with 2 Sr, and corners with 6 Sr and 4 Sc (Sc–O/P–Sc 120 to 125°).", "The formation energy is relative to fcc Sr (ferromagnetic in r²SCAN, unlike the real metal; the moments lower that metal by about 8 meV per Sr atom), hcp Sc (ferromagnetic in r²SCAN, unlike the real metal; the moments lower that metal by about 40 meV per Sc atom), black P (measured enthalpies usually start from red P or else from white P, which lies higher) and O₂ molecules.", "No moments survive from a start with parallel spins.", "The band gap is indirect, from the zone-boundary point k = (0.5, 0, 0) to the zone-boundary point k = (0.5, 0.5, 0). The least direct gap lies at the zone-boundary point k = (0.5, 0, 0). Here k is in the reciprocal axes of the conventional cell."]}, "run_times": {"relaxation_and_ground_state": ["The learned potential PET-MAD, first guess at the structure, which DFT may not use (8 atoms): 12 s on 4 vCPUs (Intel Xeon).", "r²SCAN single point, 2 runs (8 atoms): 11 s (48 k-points, spin-polarised) and 12 s (192 k-points) on 4 vCPUs (AMD EPYC).", "r²SCAN relaxation (8 atoms, 48 k-points, 6 steps): 15 s on 4 vCPUs (AMD EPYC).", "r²SCAN single point with band energies, 3 runs (8 atoms, 48 k-points): from 7 s (bands at 7 k-points) to 15 s (bands at 87 k-points) on 4 vCPUs (AMD EPYC), summing to 32 s.", "Together these used 5.5 vCPU-minutes."]}}